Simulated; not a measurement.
{"formula": "Y8PdTe4Se3", "space_group": "R-3m", "property": "orbital make-up of the electronic states", "method": {"name": "r²SCAN+rVV10, with Löwdin's projections of the states", "program": "our DFT code", "known_error": "In our tests on 61 crystals, our DFT code and VASP agreed within 0.05 eV on a centre and 1 point on a share nine times in ten, but another choice of orbitals often changes a share by 10 to 60% of itself, and typically moves a centre by 0.1 eV, or by 0.3 for an early metal's d and 0.7 for a metal's p."}, "notes": ["Our DFT code projects the states on free atoms' orbitals, made orthogonal by Löwdin's method, and our own script averages over energy, so counts and shares are approximate.", "A shell's centre is the mean energy of the middle 80% of its filled states, over all its element's atoms, and its marks are the means around their 10% and 90% points. Its count includes its share of the bonds, so a formally empty shell has one too.", "Energies are from the Fermi level, and states are counted down to −12 eV, or −17 for Y 4d, Te 5s, Te 5p and Se 4p. A shell may have gaps between its marks, so its centre is a mean and needn't be a level. Weight in a distant band can pull a mark far out, and the centre too.", "Densities of states are of both spins, and are converged to about 5%, except beside narrow peaks and in dips. Those at the Fermi level are averaged over about 0.1 eV, so beside a steep edge they take in its tail.", "The rest of the states lies in shells that aren't named, such as most elements' outer s, or in no orbital, as between the atoms. Most metals' empty p shells aren't projected on, so their neighbours' counts and shares take in part of that weight.", "The d shell of Y is wide enough to take in part of the neighbours' states, so its weight in the filled states and at the Fermi level can be too high.", "These states are calculated without spin–orbit coupling, which would split Se 4p and Te 5p."], "values": {"filled_shells": {"Y 4d": {"electrons_per_atom": 2.2, "centre_eV": -3.13, "lower_mark_eV": null, "upper_mark_eV": -0.3}, "Pd 4d": {"electrons_per_atom": 9.1, "centre_eV": -3.76, "lower_mark_eV": -4.2, "upper_mark_eV": -3.3}, "Te 5s": {"electrons_per_atom": 1.6, "centre_eV": -12.64, "lower_mark_eV": -13.0, "upper_mark_eV": -12.1}, "Te 5p": {"electrons_per_atom": 4.6, "centre_eV": -4.24, "lower_mark_eV": -5.7, "upper_mark_eV": -3.0}, "Se 4p": {"electrons_per_atom": 4.6, "centre_eV": -5.11, "lower_mark_eV": -6.0, "upper_mark_eV": -3.9}}, "states_at_the_fermi_level_per_eV_per_atom": 0.41, "mean_states_per_eV_per_atom_in_ranges_from_the_fermi_level": {"−1.5 to 0 eV": 0.33, "−0.3 to 0 eV": 0.45, "0 to 0.3 eV": 0.52, "0 to 1.5 eV": 0.6}, "shares_at_the_fermi_level_percent": {"Y 4d": 79, "Te 5p": 5, "Se 4p": 2, "Pd 4d": 1, "the rest": 13}, "states_at_the_fermi_level_per_eV_per_atom_of_its_element": {"Y 4d": 0.65, "Pd 4d": 0.049, "Te 5s": 0.004, "Te 5p": 0.081, "Se 4p": 0.043}}, "structure": {"cell": {"a": 8.391, "c": 20.944}, "sites": [["Y", "6c", 0, 0, 0.2588], ["Y", "18h", 0.1599, 0.8401, 0.0731], ["Pd", "3a", 0, 0, 0], ["Te", "3b", 0, 0, 0.5], ["Te", "9d", 0.5, 0, 0.5], ["Se", "9e", 0.5, 0, 0]], "relaxed_in": "r²SCAN+rVV10", "starting_structure": "a calculated one from the Alexandria database"}, "ground_state": {"method": "r²SCAN+rVV10", "program": "our DFT code", "energy_above_hull_meV_per_atom": 25, "magnetic_order": "none"}, "notes_on_the_results": {"notes": ["Part of Y 4d lies far down, among the s bands, which pull its lower mark down to −8.8 eV, so that isn't given as a value.", "Within 1.5 eV of the Fermi level the density of states, per eV and atom and averaged over about 0.1 eV, is highest (0.88) at the upper end of that range. Unaveraged, it is under 0.002, as in a gap or a very light band, from about −2.32 to −1.22 eV."]}, "run_times": {"this_property": ["Our DFT code, r²SCAN+rVV10 single point with density of states (16 atoms, 5×5×5 k-mesh, 10×10×10 k-mesh for the density of states): 61 s on 16 vCPUs (AMD EPYC)."]}}